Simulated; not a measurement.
{"formula": "AgH3C5O3S", "space_group": "P-1", "property": "effective masses", "method": {"name": "r²SCAN without spin–orbit coupling or phonons, as the bare bands' conductivity masses, averaged over each edge's carriers at 300 K", "program": "The DFT code and BoltzTraP2 26.3.1"}, "notes": ["A carrier's mass is the harmonic mean over directions.", "The distance to the next band is the least at one k-point, among the states within 0.1 eV of the edge.", "A density-of-states mass gives the effective density of states at 300 K, and can lie under the conductivity mass where a band isn't parabolic.", "Coordinates of k are in the reciprocal axes of the conventional cell.", "The remaining notes are on the crystal's structure and ground state.", "r²SCAN puts Cu's and Ag's filled d levels too high, so such a compound's gap is typically 0.6 to 1.1 eV too narrow, and can close."], "caution": "Some of these results are doubtful; see the notes after them.", "values": {"electron_mass_mₑ": 7.0, "electron_masses_by_direction_mₑ": {"at 15° from [110]": 4.0, "at 7° from [1−10]": 6.5, "at 3° from the normal to the ab plane": 38}, "electron_density_of_states_mass_mₑ": 5.5, "effective_density_of_conduction_states_at_300_K_per_cm3": 3.2e+20, "conduction_bottom_at": "zone-boundary point k = (0, 0.5, 0)", "distance_to_the_next_conduction_band_eV": 0.77, "hole_mass_mₑ": 3.0, "hole_masses_by_direction_mₑ": {"at 17° from the normal to the ab plane": 1.5, "at 23° from [1−10]": 5.5, "at 14° from [110]": 8.6}, "hole_density_of_states_mass_mₑ": 3.7, "effective_density_of_valence_states_at_300_K_per_cm3": 1.8e+20, "valence_top_at": "zone-boundary point k = (−0.5, 0.5, 0.5)", "distance_to_the_next_valence_band_eV": 0.27}, "structure": {"cell": {"a": 5.16, "b": 7.613, "c": 7.702, "alpha": 94.37, "beta": 106.73, "gamma": 94}, "sites": [["Ag", "2i", 0.205, 0.2636, 0.4026], ["H", "2i", 0.3083, 0.4316, 0.9767], ["H", "2i", 0.4026, 0.7066, 0.763], ["H", "2i", 0.4575, -0.0069, 0.2986], ["C", "2i", 0.0156, 0.2096, 0.8893], ["C", "2i", 0.0781, 0.9619, 0.0782], ["C", "2i", 0.2453, 0.3016, 1.0053], ["C", "2i", 0.3219, 0.0576, 0.1932], ["C", "2i", 0.4027, 0.2258, 0.1576], ["O", "2i", -0.0045, 0.5224, 0.3002], ["O", "2i", 0.1302, 0.8173, 0.4638], ["O", "2i", 0.432, 0.6797, 0.3145], ["S", "2i", 0.1493, 0.6937, 0.3122]], "relaxed_in": "r²SCAN", "starting_structure": "a measured one from the Crystallography Open Database"}, "ground_state": {"method": "r²SCAN", "program": "dft", "energy_above_hull_meV_per_atom": 251, "magnetic_order": "none"}, "notes_on_the_results": {"notes": ["HSE06 puts the valence top at zone-boundary point k = (0.5, 0, −0.5), so the holes' masses may differ from these."], "on_the_method": {"known_error": "We have no test on bands as narrow as its electrons' and holes', whose masses depend strongly on the functional, and whose real carriers often hop as small polarons."}}, "run_times": {"this_property": ["r²SCAN single point with band energies, 5 runs (26 atoms, 40 k-points): from 14 s (bands at 249 k-points) to 20 s (bands at 320 k-points) on 16 vCPUs (AMD EPYC), summing to 88 s.", "BoltzTraP2, band interpolation and Boltzmann transport (26 atoms, 4 bands, 621 irreducible k-points): 6 s on 4 vCPUs (Intel Xeon).", "Together these used 24 vCPU-minutes."]}}